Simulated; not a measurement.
{"formula": "Fe3Ni2", "space_group": "R-3m", "property": "Bader charges", "method": {"name": "r²SCAN, with Bader's analysis of the density", "program": "our DFT code", "known_error": "In our tests on over 100 crystals, our DFT code's and VASP's mean charges of an element differed by 0.01 e in the median, and by about 0.3 e at most, in perchlorates, where our DFT code's match a calculation with all the electrons."}, "notes": ["Sites are numbered by element in the order of the structure's list, and are given only where an element's atoms differ by 0.05 e or more.", "A Bader charge is not an oxidation state: in a salt it's usually smaller, and in an alloy it also counts how the atoms share the space.", "Our own script averages the atoms' charges, and gives any maximum of the density on a bond between two like atoms of a non-metal or metalloid to those atoms.", "Electrons between the atoms, as in an electride, count as an atom's unless the density has a maximum there.", "The remaining notes are on the crystal's structure and ground state.", "r²SCAN puts the magnetic metals Cr, Fe and Co too low in energy beside many of their compounds, so one that has been made can seem unstable, most of all where that element is among its competing phases.", "r²SCAN can give a metal moments that are too large, or that the real one lacks, and can choose the wrong order."], "caution": "The crystal's structure or ground state is in some doubt; see the notes after the results.", "values": {"mean_charges_e": {"Fe": 0.15, "Ni": -0.22}, "charges_of_unlike_sites_e": {"Fe1": 0.22, "Fe2": 0.11}, "mean_basin_volumes_Å3": {"Fe": 11.3, "Ni": 11.6}}, "structure": {"cell": {"a": 2.53, "c": 30.892}, "sites": [["Fe", "3a", 0, 0, 0], ["Fe", "6c", 0, 0, 0.2013], ["Ni", "6c", 0, 0, 0.3995]], "relaxed_in": "r²SCAN", "starting_structure": "a calculated one from the Alexandria database"}, "ground_state": {"method": "r²SCAN", "program": "our DFT code", "energy_above_hull_meV_per_atom": 105, "magnetic_order": "ferromagnetic"}, "notes_on_the_results": {"notes": ["The remaining notes are on the crystal's structure and ground state.", "Another structure of this formula, one from the Materials Project in space group P4/mmm, lies 87 meV per atom below the crystal."]}, "run_times": {"this_property": ["Our DFT code, r²SCAN single point with Bader charges (5 atoms, 1,600 k-points, spin-polarised): 52 s on 4 vCPUs (AMD EPYC)."]}}